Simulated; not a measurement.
{"formula": "Ta2NbRu3", "space_group": "P4/mmm", "property": "Mössbauer parameters", "of": {"nucleus": "99Ru"}, "method": {"name": "r²SCAN", "program": "dft", "known_error": "In our tests its isomer shifts missed 11 measured ones by 0.06 mm/s on average, of a range of 1.9."}, "notes": ["The parameters are for atoms at rest. Velocities are for the γ ray of 89.4 keV. The coupling is eQVzz, for the excited level's tabulated quadrupole moment Q of +231 mb (Stone, IAEA, INDC(NDS)-0833, 2021). A site's number counts its element's sites in the structure's order.", "The isomer shift is against Ru metal, from the density at the nucleus by a straight line that is fitted to the measured shifts of 11 sites. Four of those are complex ions, which we calculated in salts of our own choice. We haven't compared this nucleus's calculated couplings with measured ones.", "Spin–orbit coupling is left out, which can move the gradients at and beside Ta. In our tests it moved some heavy elements' by next to nothing, and Bi's in Bi₂Se₃ by over half."], "caution": "Some of these results are doubtful; see the notes after them.", "values": {"sites": {"Ru1": {"isomer_shift_mm_per_s": -0.01, "quadrupole_coupling_mm_per_s": 0.01}, "Ru2": {"isomer_shift_mm_per_s": 0.01, "quadrupole_coupling_mm_per_s": -0.15, "Vzz_1e21_V_per_m2": -1.89, "asymmetry": 0, "Vzz_axis": "along c"}}, "mean_isomer_shift_mm_per_s": 0.0}, "structure": {"cell": {"a": 3.063, "c": 10.171}, "sites": [["Ta", "2g", 0, 0, 0.3349], ["Nb", "1a", 0, 0, 0], ["Ru", "1d", 0.5, 0.5, 0.5], ["Ru", "2h", 0.5, 0.5, 0.1885]], "relaxed_in": "r²SCAN", "starting_structure": "a calculated one from the Alexandria database"}, "ground_state": {"method": "r²SCAN", "program": "dft", "energy_above_hull_meV_per_atom": 46, "magnetic_order": "none"}, "notes_on_the_results": {"notes": ["At Ru1, a coarser mesh of k-points changes the quadrupole coupling by 0.01 mm/s.", "So its gradient, in 10²¹ V/m², isn't given as a value: Vzz = +0.071 along c and η = 0.", "At Ru2, a coarser mesh of k-points changes the quadrupole coupling by 0.01 mm/s.", "By Löwdin's projections, Ru1's d orbitals hold 7.34 electrons, and dxy + dx²−y² − (dxz + dyz)/2 − dz² is 0.00, with z along the axis of Vzz; Ru2's d orbitals hold 7.32 electrons, and dxy + dx²−y² − (dxz + dyz)/2 − dz² is −0.09, with z along the axis of Vzz. These counts move charge from anions to cations, so they compare only between sites with like neighbours, and to about 0.03 electron. A positive imbalance makes Vzz more positive, but uneven p orbitals, which aren't counted, often outweigh it."]}, "run_times": {"this_property": ["r²SCAN single point with electric field gradients (6 atoms, 4,332 k-points): 6 s on 16 vCPUs (AMD EPYC).", "r²SCAN single point with electric field gradients (6 atoms, 1,936 k-points): 35 s on 4 vCPUs (Intel Xeon).", "r²SCAN single point (6 atoms, 972 k-points): 27 s on 4 vCPUs (Intel Xeon).", "Together these used 5.7 vCPU-minutes."]}}